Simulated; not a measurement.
{"formula": "Ba8RhAu4", "space_group": "R-3m", "property": "magnetic ground state among collinear orders", "method": {"name": "r²SCAN", "program": "dft", "known_error": "On metals with no moment on V to Ni or in an f shell in our tests, it told rightly whether a magnet has a net moment or is an antiferromagnet in 4 of 7, gave moments to 7 of 18 that have no magnetic order, and made weak magnets' moments several times too large. Its competing phases and elements may have used any of our builds. Put on one zero, their energies agreed within 0.13 meV per atom in nine of ten, but about one magnetic run in fifty ended in another state."}, "notes": ["The values with spin–orbit coupling rest on a further run, with no atom moved and the spins started along c. All the others leave it out.", "The polarisation is averaged over about 0.1 eV."], "caution": "Some of these results are doubtful; see the notes after them.", "values": {"magnetic_order": "ferromagnetic", "kind_of_order_is_decided_in_this_method": false, "net_moment_μB_per_formula_unit": 0.83, "magnetisation_T": 0.017, "spin_polarisation_at_fermi_level_percent": 19, "with_spin_orbit": {"net_spin_moment_μB_per_formula_unit": 0.67}, "without_it_on_the_same_k_points": {"net_spin_moment_μB_per_formula_unit": 0.57}, "list_of_orders": [{"order": "parallel spins", "energy_meV_per_magnetic_atom": 0}, {"order": "no moments", "energy_meV_per_magnetic_atom": 14.0}]}, "structure": {"cell": {"a": 9.331, "c": 22.483}, "sites": [["Ba", "6c", 0, 0, 0.2469], ["Ba", "18h", 0.1579, 0.8421, 0.081], ["Rh", "3a", 0, 0, 0], ["Au", "3b", 0, 0, 0.5], ["Au", "9d", 0.5, 0, 0.5]], "relaxed_in": "r²SCAN", "starting_structure": "a calculated one from the Alexandria database"}, "ground_state": {"method": "r²SCAN", "program": "dft", "energy_above_hull_meV_per_atom": 37}, "notes_on_the_results": {"notes": ["By their coarse meshes of k-points, the list's energies can be several meV off.", "The magnetic order is undecided, since no order with opposed spins was tried. The values are for parallel spins. The moment lies between the atoms. DFT often gives a metal weak moments that the real one lacks, so this one's may not be real.", "This is the lowest state found from two collinear starts. The list's distances and energies, per magnetic atom, are from rougher runs with fewer k-points, on the structure relaxed from parallel spins. With the two compared states relaxed and with the full k-points, the best other state lies 3.8 meV per magnetic atom higher. Most of the moment lies outside the spheres of the atoms that count as magnetic, so these energies aren't couplings between those atoms' spins. The atoms that count as magnetic here are all of the Rh and 1/4 of the Au.", "Its states at the Fermi level have no value with spin–orbit coupling, since the ground state and the further runs with it and without it don't all have the same net moment, which may or may not be the coupling's doing."]}}